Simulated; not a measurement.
{"material": "CoAl(110) on TiSi(001) (FeB structure)", "family": "metal films on silicides and a germanide", "design": {"metal": "CoAl(110)", "substrate": "TiSi(001)"}, "interface": "CoAl(110) on TiSi(001) (FeB structure)", "metal_structure": "caesium chloride", "model": "A clean film on a clean face, at 0 K. It is strained to a common cell with at least six of its atoms to a layer, and never to a smaller one or a multiple of that, even where the two lattices match, so it usually meets the face at many different sites. The work of adhesion is the work to part them, or twice the metal's surface energy if that is less. The contact angle follows from it by the Young–Dupré equation.", "method": "r²SCAN+rVV10 with PAW at 450 eV, in the DFT code. The learned potential PET-MAD searched for the face's reconstruction and the film's placing, and DFT relaxed the lowest that it found, with the ceramic's lower half held and the film's outer layers rigid. There is no dipole correction. Each material's crystal and surface energy, and an insulator's band edges, were calculated once beforehand, and aren't among this design's timed runs.", "check_against_measurements": {"summary": "No measurement of wetting was found for these crystals, so the values are unchecked. On insulating oxides and halides, the same method's changes were 0.73 J/m² off, against 0.84 for predicting none.", "properties": {}}, "warnings": ["The film is perfectly ordered, and none of its elements is let gather at a face. Its contact angle is only formal."], "caution": "Some of these results are doubtful; see the notes after them.", "work_of_adhesion_J_per_m2": 3.3, "work_to_part_J_per_m2": 3.3, "work_to_part_before_sides_relax_J_per_m2": 4.23, "work_to_part_by_PET_MAD_J_per_m2": 2.91, "given_back_as_sides_relax_J_per_m2": {"film": 0.66, "ceramic": 0.27}, "contact_angle_degrees": 76, "metal_surface_energy_J_per_m2": 2.67, "ceramic_surface_energy_mean_of_both_faces_J_per_m2": 2.23, "first_layer_above_highest_ceramic_atom_angstrom": 1.81, "first_layer_to_nearest_ceramic_atom": {"Al–Ti": {"least_angstrom": 2.6, "mean_angstrom": 2.9, "film_atoms": 8, "film_atoms_near_the_least": 5, "near_means_within_angstrom": 0.35}, "Al–Si": {"least_angstrom": 2.48, "mean_angstrom": 2.77, "film_atoms": 8, "film_atoms_near_the_least": 5, "near_means_within_angstrom": 0.35}, "Co–Ti": {"least_angstrom": 2.39, "mean_angstrom": 2.73, "film_atoms": 8, "film_atoms_near_the_least": 4, "near_means_within_angstrom": 0.35}, "Co–Si": {"least_angstrom": 2.21, "mean_angstrom": 2.37, "film_atoms": 8, "film_atoms_near_the_least": 7, "near_means_within_angstrom": 0.35}}, "in_the_top_angstrom_of_a_cell_of_the_bare_face": "2 Si and 1 Ti", "area_angstrom2": 94.2, "film_principal_strains": [0.0647, -0.0153], "angle_as_laid_between_film_shortest_in_plane_bond_and_face_shortest_repeat_degrees": 41.8, "k_mesh": [3, 3, 1], "crystals": ["TiSi is indexed in Pnma, with a = 6.490 Å, b = 3.627 Å, c = 4.982 Å, as DFT relaxed it. It started from the Materials Project's entry mp-7092, which PET-MAD relaxed first.", "CoAl is indexed in Pm-3m, with a = 2.818 Å, as DFT relaxed it. It started from the Materials Project's entry mp-284, which PET-MAD relaxed first."], "structure_relaxed_by_PET_MAD": {"cell_angstrom": [[-6.49, 7.255, 0.0], [-6.49, -7.255, 0.0], [0.0, 0.0, 27.547]], "elements": ["Ti", "Ti", "Ti", "Ti", "Si", "Si", "Si", "Si", "Si", "Si", "Si", "Si", "Ti", "Ti", "Ti", "Ti", "Ti", "Ti", "Ti", "Ti", "Si", "Si", "Si", "Si", "Si", "Si", "Si", "Si", "Ti", "Ti", "Ti", "Ti", "Ti", "Ti", "Ti", "Ti", "Si", "Si", "Si", "Si", "Si", "Si", "Si", "Si", "Ti", "Ti", "Ti", "Ti", "Ti", "Ti", "Ti", "Ti", "Si", "Si", "Si", "Si", "Si", "Si", "Si", "Si", "Ti", "Ti", "Ti", "Ti", "Al", "Al", "Al", "Al", "Al", "Al", "Al", "Al", "Co", "Co", "Co", "Co", "Co", "Co", "Co", "Co", "Al", "Al", "Al", "Al", "Al", "Al", "Al", "Al", "Co", "Co", "Co", "Co", "Co", "Co", "Co", "Co", "Al", "Al", "Al", "Al", "Al", "Al", "Al", "Al", "Co", "Co", "Co", "Co", "Co", "Co", "Co", "Co", "Al", "Al", "Al", "Al", "Al", "Al", "Al", "Al", "Co", "Co", "Co", "Co", "Co", "Co", "Co", "Co"], "positions_angstrom": [[-5.133, 4.536, 5.613], [-5.133, 0.908, 5.613], [-11.623, 0.908, 5.613], [-5.133, -2.719, 5.613], [-9.939, -0.906, 5.5], [-3.449, 2.722, 5.5], [-9.939, 2.722, 5.5], [-3.449, -0.906, 5.5], [-6.763, -0.906, 6.439], [-6.763, -4.533, 6.439], [-6.763, 2.721, 6.439], [-6.763, 6.349, 6.439], [-8.629, -2.72, 6.701], [-2.139, 0.908, 6.701], [-8.629, 0.908, 6.701], [-8.629, 4.535, 6.701], [-10.895, -0.906, 7.97], [-4.405, 2.721, 7.97], [-4.405, -4.534, 7.97], [-4.405, -0.906, 7.97], [-6.224, 4.534, 8.013], [-6.224, 0.907, 8.013], [-6.224, -6.348, 8.013], [-6.224, -2.72, 8.013], [-9.45, -2.72, 9.078], [-2.959, 0.907, 9.078], [-9.45, 0.907, 9.078], [-2.959, -2.72, 9.078], [-7.632, -0.907, 9.159], [-7.632, -4.534, 9.159], [-7.632, 2.721, 9.159], [-1.141, -0.907, 9.159], [-5.333, 4.518, 10.439], [-5.349, 0.898, 10.438], [-11.821, 0.908, 10.429], [-5.307, -2.711, 10.404], [-10.018, -0.917, 10.554], [-3.524, 2.714, 10.544], [-10.019, 2.719, 10.554], [-3.526, -0.897, 10.551], [-6.713, -0.993, 11.618], [-6.704, -4.451, 11.582], [-6.765, 2.724, 11.55], [-6.739, 6.331, 11.552], [-8.612, -2.736, 11.702], [-2.085, 0.917, 11.7], [-8.571, 0.882, 11.658], [-8.594, 4.542, 11.677], [-10.891, -0.954, 13.032], [-4.42, 2.67, 12.976], [-4.407, -4.509, 13.027], [-4.375, -0.857, 13.03], [-6.18, 4.515, 13.097], [-6.211, 0.894, 13.02], [-6.157, -6.335, 12.958], [-5.826, -2.656, 14.267], [-9.551, -2.816, 14.166], [-2.969, 0.972, 14.205], [-9.493, 0.894, 14.095], [-2.954, -2.678, 14.116], [-7.681, -0.916, 14.014], [-7.61, -4.492, 13.939], [-7.762, 2.73, 13.987], [-1.22, -0.836, 13.937], [-12.892, -1.274, 16.143], [-10.736, 5.076, 16.239], [-9.974, 2.398, 16.058], [-13.904, 1.311, 16.132], [-18.047, 0.574, 15.931], [-14.663, 4.198, 16.21], [-18.799, 3.247, 15.961], [-15.681, 6.875, 16.23], [-11.71, 0.748, 15.011], [-15.656, -0.403, 16.036], [-14.72, -3.011, 16.05], [-12.373, 3.253, 16.093], [-16.343, 2.409, 15.93], [-13.038, 5.948, 16.128], [-17.107, 5.019, 16.117], [-14.064, 8.648, 16.019], [-11.078, -0.819, 18.082], [-15.159, -1.742, 18.084], [-7.834, 2.799, 18.029], [-11.885, 1.819, 18.008], [-15.981, 0.99, 18.033], [-12.697, 4.585, 18.117], [-16.759, 3.685, 18.066], [-13.51, 7.334, 18.075], [-13.562, 0.048, 18.123], [-11.099, 6.451, 18.097], [-10.278, 3.663, 18.09], [-14.318, 2.756, 18.085], [-18.387, 1.888, 18.015], [-15.134, 5.518, 18.123], [-12.688, -2.651, 18.056], [-9.437, 0.993, 18.135], [-13.11, -1.295, 20.054], [-10.676, 5.053, 20.054], [-9.865, 2.333, 20.054], [-13.922, 1.426, 20.054], [-17.978, 0.519, 20.054], [-14.733, 4.146, 20.054], [-18.789, 3.239, 20.054], [-15.544, 6.867, 20.054], [-11.488, 0.519, 20.054], [-15.544, -0.388, 20.054], [-14.733, -3.108, 20.054], [-12.299, 3.239, 20.054], [-16.356, 2.333, 20.054], [-13.11, 5.96, 20.054], [-17.167, 5.053, 20.054], [-13.922, 8.68, 20.054], [-11.082, -0.841, 22.047], [-15.138, -1.748, 22.047], [-7.837, 2.786, 22.047], [-11.893, 1.879, 22.047], [-15.95, 0.972, 22.047], [-12.705, 4.6, 22.047], [-16.761, 3.693, 22.047], [-13.516, 7.32, 22.047], [-13.516, 0.066, 22.047], [-11.082, 6.413, 22.047], [-10.271, 3.693, 22.047], [-14.327, 2.786, 22.047], [-18.384, 1.879, 22.047], [-15.139, 5.506, 22.047], [-12.705, -2.655, 22.047], [-9.46, 0.972, 22.047]]}, "structure_relaxed_by_DFT": {"cell_angstrom": [[-6.49, 7.255, 0.0], [-6.49, -7.255, 0.0], [0.0, 0.0, 27.547]], "elements": ["Ti", "Ti", "Ti", "Ti", "Si", "Si", "Si", "Si", "Si", "Si", "Si", "Si", "Ti", "Ti", "Ti", "Ti", "Ti", "Ti", "Ti", "Ti", "Si", "Si", "Si", "Si", "Si", "Si", "Si", "Si", "Ti", "Ti", "Ti", "Ti", "Ti", "Ti", "Ti", "Ti", "Si", "Si", "Si", "Si", "Si", "Si", "Si", "Si", "Ti", "Ti", "Ti", "Ti", "Ti", "Ti", "Ti", "Ti", "Si", "Si", "Si", "Si", "Si", "Si", "Si", "Si", "Ti", "Ti", "Ti", "Ti", "Al", "Al", "Al", "Al", "Al", "Al", "Al", "Al", "Co", "Co", "Co", "Co", "Co", "Co", "Co", "Co", "Al", "Al", "Al", "Al", "Al", "Al", "Al", "Al", "Co", "Co", "Co", "Co", "Co", "Co", "Co", "Co", "Al", "Al", "Al", "Al", "Al", "Al", "Al", "Al", "Co", "Co", "Co", "Co", "Co", "Co", "Co", "Co", "Al", "Al", "Al", "Al", "Al", "Al", "Al", "Al", "Co", "Co", "Co", "Co", "Co", "Co", "Co", "Co"], "positions_angstrom": [[-5.133, 4.536, 5.613], [-5.133, 0.908, 5.613], [-11.623, 0.908, 5.613], [-5.133, -2.719, 5.613], [-9.939, -0.906, 5.5], [-3.449, 2.722, 5.5], [-9.939, 2.722, 5.5], [-3.449, -0.906, 5.5], [-6.763, -0.906, 6.439], [-6.763, -4.533, 6.439], [-6.763, 2.721, 6.439], [-6.763, 6.349, 6.439], [-8.629, -2.72, 6.701], [-2.139, 0.908, 6.701], [-8.629, 0.908, 6.701], [-8.629, 4.535, 6.701], [-10.895, -0.906, 7.97], [-4.405, 2.721, 7.97], [-4.405, -4.534, 7.97], [-4.405, -0.906, 7.97], [-6.224, 4.534, 8.013], [-6.224, 0.907, 8.013], [-6.224, -6.348, 8.013], [-6.224, -2.72, 8.013], [-9.45, -2.72, 9.078], [-2.959, 0.907, 9.078], [-9.45, 0.907, 9.078], [-2.959, -2.72, 9.078], [-7.632, -0.907, 9.159], [-7.632, -4.534, 9.159], [-7.632, 2.721, 9.159], [-1.141, -0.907, 9.159], [-5.351, 4.502, 10.441], [-5.366, 0.886, 10.443], [-11.826, 0.913, 10.414], [-5.318, -2.702, 10.407], [-10.033, -0.927, 10.564], [-3.531, 2.705, 10.54], [-10.016, 2.723, 10.571], [-3.52, -0.897, 10.56], [-6.73, -1.015, 11.645], [-6.7, -4.439, 11.585], [-6.782, 2.705, 11.557], [-6.73, 6.328, 11.547], [-8.632, -2.756, 11.724], [-2.079, 0.916, 11.69], [-8.589, 0.865, 11.639], [-8.58, 4.546, 11.669], [-10.917, -0.993, 13.03], [-4.447, 2.642, 12.925], [-4.417, -4.451, 13.026], [-4.38, -0.865, 13.021], [-6.221, 4.506, 13.098], [-6.252, 0.866, 13.036], [-6.15, -6.322, 12.925], [-5.869, -2.632, 14.188], [-9.628, -2.896, 14.182], [-2.982, 0.981, 14.184], [-9.562, 0.9, 14.056], [-2.914, -2.655, 14.124], [-7.784, -0.96, 14.015], [-7.61, -4.487, 13.936], [-7.766, 2.702, 14.015], [-1.206, -0.799, 13.94], [-12.841, -1.233, 16.119], [-10.751, 5.103, 16.193], [-9.968, 2.423, 16.035], [-13.895, 1.33, 16.122], [-18.032, 0.597, 15.924], [-14.658, 4.225, 16.181], [-18.751, 3.298, 15.932], [-15.647, 6.952, 16.238], [-11.755, 0.819, 14.944], [-15.626, -0.396, 15.993], [-14.683, -2.998, 16.049], [-12.38, 3.299, 16.057], [-16.305, 2.408, 15.916], [-13.061, 5.988, 16.09], [-17.049, 5.068, 16.114], [-14.0, 8.714, 16.039], [-11.052, -0.78, 18.065], [-15.142, -1.713, 18.052], [-7.813, 2.835, 18.018], [-11.872, 1.854, 17.973], [-15.963, 1.007, 18.007], [-12.683, 4.618, 18.085], [-16.736, 3.711, 18.041], [-13.49, 7.369, 18.059], [-13.548, 0.072, 18.099], [-11.083, 6.477, 18.064], [-10.264, 3.705, 18.06], [-14.312, 2.786, 18.058], [-18.371, 1.923, 17.987], [-15.105, 5.549, 18.1], [-12.658, -2.62, 18.034], [-9.419, 1.038, 18.119], [-13.096, -1.263, 20.026], [-10.662, 5.085, 20.026], [-9.85, 2.364, 20.026], [-13.907, 1.458, 20.026], [-17.963, 0.551, 20.026], [-14.718, 4.178, 20.026], [-18.775, 3.271, 20.026], [-15.53, 6.899, 20.026], [-11.473, 0.551, 20.026], [-15.53, -0.356, 20.026], [-14.718, -3.077, 20.026], [-12.284, 3.271, 20.026], [-16.341, 2.364, 20.026], [-13.096, 5.992, 20.026], [-17.152, 5.085, 20.026], [-13.907, 8.712, 20.026], [-11.067, -0.81, 22.018], [-15.124, -1.716, 22.018], [-7.822, 2.818, 22.018], [-11.879, 1.911, 22.018], [-15.935, 1.004, 22.018], [-12.69, 4.632, 22.018], [-16.746, 3.725, 22.018], [-13.501, 7.352, 22.018], [-13.501, 0.097, 22.018], [-11.067, 6.445, 22.018], [-10.256, 3.725, 22.018], [-14.313, 2.818, 22.018], [-18.369, 1.911, 22.018], [-15.124, 5.538, 22.018], [-12.69, -2.623, 22.018], [-9.445, 1.004, 22.018]]}, "notes_on_the_results": {"warnings": ["The first layer has been pulled out of shape. For 1 of its 8 Co, the nearest atom of the film's other layers is 3.20 Å away, against 2.45 Å as it was laid. Parting the film just behind that layer wasn't calculated."]}, "run_times": ["search of a film's placings with PET-MAD (128 atoms): 113 s on 16 vCPUs (AMD EPYC).", "r²SCAN+rVV10 relaxation of a slab, 5 runs (64 to 128 atoms): 41 to 471 s each on 16 vCPUs (AMD EPYC, Intel Xeon)."]}